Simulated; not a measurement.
{"title": "On chlorinated monoclinic HfO₂(-111), with 9.2 Cl per nm², one Hf atom takes 1 HCOO in exchange for the surface's halide", "sort": "ligand exchange", "process": "A model of a step in thermal atomic layer etching. Materials and reagents are varied systematically, so this pair needn't be a known or workable etch.", "surface": "chlorinated monoclinic HfO₂(-111), with 9.2 Cl per nm². The reacting atom is one of the top Hf atoms, chosen for its bonds to Cl. As prepared it has 4 O and 3 Cl as neighbours, of which no Cl is terminal. But the starting surface here is a rebuilt form that a search found, 0.76 eV below the prepared one in r²SCAN+rVV10, in which the Hf atom has already come out onto the surface, 3.2 Å from its site, and has 5 Cl and 1 O as neighbours. Some O and Cl have also changed sites.", "notation": "Each energy is that of its equation's right side less the left, so it's negative where energy is released. What isn't in square brackets is a gas.", "series": [{"series": "On chlorides, heavier halides and chlorinated surfaces, a metal atom takes 1 HCOO in exchange for the surface's halide", "what_changes": "the surface", "here": "chlorinated monoclinic HfO₂(-111), with 9.2 Cl per nm²"}, {"series": "On surfaces of HfO₂ that end in a halide, a metal atom takes 1 HCOO in exchange for the surface's halide", "what_changes": "the face or the site", "here": "chlorinated monoclinic HfO₂(-111), with 9.2 Cl per nm²"}, {"series": "On chlorinated monoclinic HfO₂(-111), with 9.2 Cl per nm², one Hf atom takes 1 of an anionic ligand in exchange for the surface's halide", "what_changes": "the ligand", "here": "HCOO"}, {"series": "On chlorinated monoclinic HfO₂(-111), with 9.2 Cl per nm², one Hf atom takes one HCOO after another", "what_changes": "their number", "here": 1}], "method": {"slab": "The slab was cut from the bulk crystal, with 3 trilayers, of which the lowest is held. Some of the top layer's O were each exchanged for two Cl, at places that were sought with the learned potential PET-MAD and ranked in r²SCAN+rVV10. Its back has the same ending, which is held too. For this record DFT relaxed all but the 42 held atoms of the slab's 120 (Hf₃₆O₆₀Cl₂₄), in a periodic cell of 11.87 by 12.09 Å at 114° (1.31 nm²) that is 30 Å high.", "dft": "Plane-wave PAW DFT in our DFT code, with a cutoff of 570 eV (around which the plane waves fade out), the Γ point alone, Gaussian smearing of 0.02 eV and a dipole correction. Each gas is one molecule in a box, at the same cutoff. Structures were converged on r²SCAN+rVV10's own forces, to 0.03 eV/Å unless a doubt says otherwise, by our optimiser, in which a learned potential only chooses the next point. Each energy is then a single point with a search for lower electronic states, magnetic ones included. The values in HSE06-D3(BJ), rev-vdW-DF2, RPBE and ωB97M-V are such single points on r²SCAN+rVV10's structures, and not those methods' own minima or saddles. RPBE has no dispersion term, so can put a state that dispersion binds, as it does a large adsorbed molecule, far too high.", "search": "Each changed surface was searched with the potential PET-MAD-S 1.6, learned from r²SCAN without spin, with D3(BJ) added, in 288 to 528 relaxations from random starts, short hot dynamics, ligands placed anew and hops of anions. Only forms in which every ligand is whole and bonded to the reacting atom, and no other metal atom has moved by over 1.6 Å, were counted. Those counts include a deeper search, from new starts and with more moves of anions, for the starting surface, the surface with 1 HCOO on its Hf atom and 1 Cl fewer and the surface without its Hf atom and 4 Cl. The prepared surface stays the start unless DFT puts another form over 0.1 eV lower. The vacancy was also searched without the limit on moves, which gained 0.1 eV at most. More starts were then made from these states' forms and their relatives' (with other ligands, or more or fewer, on this slab or a like one), and most were first relaxed and ranked with a second learned potential. Such a start led DFT to the given form of [the starting surface] and [the surface with 1 HCOO on its Hf atom and 1 Cl fewer]. This record's counts and times leave out that ranking, and the starts that weren't kept. Molecules' shapes and spins were searched with the learned potential OrbMol-v2. DFT relaxed the lowest one or few of each, and its own lowest is given. A lower form may exist."}, "known_errors": ["This sort missed our check against the temperatures at which chlorosilanes and TiCl₄ begin to etch fluoride powders, which tests only an order. Over 17 cases, the energy of an atom's whole removal from one flat face in r²SCAN+rVV10 put 28 of 38 like pairs (74%) in the measured order, where the mark was 75% and chance gives 50%. Those cases rest on seven slabs, and no other ligand or sort of surface was tested.", "A search with twice the effort and another seed led DFT to a form of one of the changed surfaces over 0.1 eV lower in 11 of 46 repeated cases (by up to 1.33 eV). Those repeats were made without any deeper search. On halides, slabs with 1.5 to 2.1 times the atoms changed 12 cases' energies by 0.076 eV on average (2.1% of their mean size), and by at most 0.22. VASP, on the same structures and where it found the same total moments, changed 26 cases' energies by 0.035 eV on average (1.3% of their mean size), and by at most 0.18. A finer k-mesh changed 24 cases' energies by 0.007 eV on average (0.2% of their mean size), and by at most 0.08.", "With two or more ligands on the atom, one search alone can miss a far lower form. ", "Molecules and crystals passed our check of the changes between like cases, against measured or tabulated enthalpies, which include the vibrations that these energies lack. r²SCAN+rVV10's mean errors, with their shares of the enthalpies' mean size, were 0.17 eV (5%) for 19 sublimations of halides, 0.10 eV (9%) for 13 gaseous dimers and adducts, 0.31 eV (33%) for 9 gas reactions that each exchange two to four F for Cl (half of it from InF₃ alone) and 0.33 eV (35%) for 4 reactions that form gaseous acetylacetonates. In the first two groups its values mostly lie above the enthalpies. On r²SCAN+rVV10's structures the four shares were 4, 8, 50 and 52% in HSE06-D3(BJ); 11, 10, 39 and 46% in rev-vdW-DF2; 43, 42, 41 and 53% in RPBE; 4, 5, 35 and 24% in ωB97M-V.", "Energies are electronic ones, extrapolated to no smearing, with no zero-point, thermal or entropy terms and no spin–orbit coupling. They hold for this slab and coverage, and the slab's size wasn't varied for this case.", "These are differences between minima. No barrier was calculated, nor any decomposition of the ligands, and each gas is the one written molecule, though some would condense or form larger ones."], "doubts": ["Its Cl are crowded, as close as about 3 Å, so taking one off also releases strain."], "values": [{"quantity": "energy to take up the last ligand from its acid", "definition": "[the starting surface] + HCOOH → [the surface with 1 HCOO on its Hf atom and 1 Cl fewer] + HCl", "eV": {"r²SCAN+rVV10": -0.66, "HSE06-D3(BJ)": -0.53, "rev-vdW-DF2": -0.55, "RPBE": 0.04, "ωB97M-V": -0.72}, "agreement": "The 4 methods with dispersion agree on the sign, and span 0.19 eV, or 29% of r²SCAN+rVV10's value. RPBE, without dispersion, has the opposite sign to r²SCAN+rVV10."}, {"quantity": "energy for the atom to leave with its ligands", "definition": "[the surface with 1 HCOO on its Hf atom and 1 Cl fewer] → [the surface without its Hf atom and 4 Cl] + HfCl₃(HCOO)", "eV": {"r²SCAN+rVV10": 3.02, "HSE06-D3(BJ)": 3.23, "rev-vdW-DF2": 2.54, "ωB97M-V": 3.29}}, {"quantity": "energy for the atom to leave as its plain halide", "definition": "[the starting surface] → [the surface without its Hf atom and 4 Cl] + HfCl₄", "eV": {"r²SCAN+rVV10": 2.27, "HSE06-D3(BJ)": 2.53, "rev-vdW-DF2": 1.85, "RPBE": 0.02, "ωB97M-V": 2.51}, "agreement": "The 4 methods with dispersion agree on the sign, and span 0.68 eV, or 30% of r²SCAN+rVV10's value."}, {"quantity": "energy of the whole removal from this site", "definition": "[the starting surface] + HCOOH → [the surface without its Hf atom and 4 Cl] + HfCl₃(HCOO) + HCl", "eV": {"r²SCAN+rVV10": 2.37, "HSE06-D3(BJ)": 2.7, "rev-vdW-DF2": 2.0, "ωB97M-V": 2.58}}], "notes": ["With 1 HCOO, 1 of the surface's own O has changed site. That state's energy includes this, on which the methods can differ much.", "With 1 HCOO, the Hf atom has moved 3.9 Å from its place in the rebuilt surface.", "Around the vacancy, 1 of the surface's own O has changed site. That state's energy includes this, on which the methods can differ much."], "states": {"about": "All of these are r²SCAN+rVV10's, unless a key names another method. An atom's number is its place in the cell, and a bonded neighbour is any atom within about 1.3 times the sum of the covalent radii. A slab's gap and edges are those of the whole thin slab at its k-points, surface states and underside included, so they aren't the material's own. Where a molecule has no bound empty level, its LUMO is a state of its box. The dipole is the whole cell's, and is positive where its positive end is on top. Numbers differ from state to state. Positions are those of the reacting atom, its ligands and their bonded neighbours, or of the atoms around a vacancy, with the vacuum along +z.", "each": [{"state": "the starting surface", "formula": "Hf₃₆O₆₀Cl₂₄", "other_starts_relaxed_by_dft_lie_higher_by_eV": [0.72, 0.72, 0.75, 0.76], "bonded_neighbours_Å": {"Hf107": "O104 2.06, Cl109 2.29, Cl110 2.34, Cl120 2.50, Cl114 2.52, Cl116 2.86"}, "bonds_that_tie_it_to_the_surface_Å": {"Hf107": [2.06, 2.5, 2.52, 2.86]}, "bader_charges_e": {"Hf107": 2.5}, "gap_eV": {"r²SCAN+rVV10": 3.55, "HSE06-D3(BJ)": 4.51}, "band_edges_from_the_vacuum_eV": {"r²SCAN+rVV10": {"highest_filled": -7.9, "lowest_empty": -4.36}, "HSE06-D3(BJ)": {"highest_filled": -8.5, "lowest_empty": -4.0}}, "dipole_e_Å": -0.1, "positions_Å": "O104 6.71 9.08 15.71; Hf107 6.29 8.54 17.65; Cl109 7.94 8.76 19.23; Cl110 4.61 7.65 19.00; Cl114 7.03 6.25 16.92; Cl116 3.93 8.69 16.04; Cl120 5.54 10.93 17.63"}, {"state": "the surface with 1 HCOO on its Hf atom and 1 Cl fewer", "formula": "Hf₃₆CHO₆₂Cl₂₃", "other_starts_relaxed_by_dft_lie_higher_by_eV": [0.66, 0.66, 0.68, 0.95, 0.97, 1.12], "bonded_neighbours_Å": {"Hf107": "O97 2.00, O120 2.33, Cl115 2.35, Cl117 2.35, Cl110 2.46, Cl113 2.84"}, "bonds_that_tie_it_to_the_surface_Å": {"Hf107": [2.0, 2.46, 2.84]}, "ligands'_bonds_to_metal_atoms_Å": ["HCOO: O120–Hf95 2.27, O120–Hf107 2.33, O122–Hf102 2.25"], "rise_from_its_starting_place_Å": -0.08, "bader_charges_e": {"Hf107": 2.53, "O120": -1.3, "O122": -1.25, "sum over the ligands": -0.73}, "gap_eV": {"r²SCAN+rVV10": 3.63, "HSE06-D3(BJ)": 4.61}, "band_edges_from_the_vacuum_eV": {"r²SCAN+rVV10": {"highest_filled": -7.52, "lowest_empty": -3.89}, "HSE06-D3(BJ)": {"highest_filled": -8.11, "lowest_empty": -3.5}}, "dipole_e_Å": 0.24, "positions_Å": "Hf95 1.99 5.72 14.60; O97 3.78 5.10 15.60; Hf102 -1.07 6.91 14.93; Hf107 3.96 5.39 17.57; Cl110 5.03 3.19 17.51; Cl113 6.66 5.92 16.86; Cl115 4.40 7.26 18.92; Cl117 2.44 4.38 19.05; O120 1.96 6.31 16.79; C121 0.92 6.71 17.47; O122 -0.20 6.88 17.00; H123 1.10 6.90 18.53"}, {"state": "HCOOH", "formula": "CH₂O₂", "bonded_neighbours_Å": {"H1": "O2 0.97"}, "bader_charges_e": {"H1": 0.59, "O4": -1.21}}, {"state": "HCl", "formula": "HCl", "bonded_neighbours_Å": {"H1": "Cl2 1.28"}, "bader_charges_e": {"H1": 0.29, "Cl2": -0.29}}, {"state": "the surface without its Hf atom and 4 Cl", "formula": "Hf₃₅O₆₀Cl₂₀", "other_starts_relaxed_by_dft_lie_higher_by_eV": [0.0, 0.34, 0.34, 0.5], "bonded_neighbours_Å": {"Cl115": "Hf94 2.48, Hf101 2.60", "O104": "Hf88 1.93, Hf101 1.98", "Hf101": "O104 1.98, O98 1.98, O77 2.00, O93 2.15, O87 2.29, Cl115 2.60", "Hf94": "O99 2.06, O85 2.11, O82 2.12, O93 2.16, O73 2.22, Cl115 2.48, Cl111 2.68", "Cl108": "Hf59 2.53, Hf89 2.55", "Cl109": "Hf95 2.54, Hf100 2.62", "Hf89": "O105 2.04, O80 2.05, O85 2.20, O83 2.25, O71 2.34, Cl114 2.38, Cl108 2.55", "Hf88": "O104 1.93, O84 2.08, O92 2.14, O79 2.20, O72 2.24, O87 2.26, Cl113 2.69"}, "gap_eV": {"r²SCAN+rVV10": 3.48, "HSE06-D3(BJ)": 4.45}, "dipole_e_Å": 0.34, "positions_Å": "Hf88 2.24 9.04 14.48; Hf89 7.80 5.41 14.71; Hf94 8.46 9.37 14.71; Hf101 5.12 10.62 14.81; O104 3.85 9.27 15.52; Cl108 5.81 6.82 13.96; Cl109 3.71 5.14 16.27; Cl115 6.57 9.03 16.29"}, {"state": "HfCl₃(HCOO)", "formula": "HfCHO₂Cl₃", "bonded_neighbours_Å": {"Hf1": "O5 2.15, O7 2.22, Cl2 2.31, Cl3 2.31, Cl4 2.32, C6 2.54"}, "bader_charges_e": {"Hf1": 2.5, "Cl2": -0.6, "Cl3": -0.6, "Cl4": -0.62, "O5": -1.23, "O7": -1.24}, "homo_lumo_gap_eV": {"r²SCAN+rVV10": 5.19, "HSE06-D3(BJ)": 6.19}, "positions_Å": "Hf1 8.15 7.63 8.39; Cl2 9.77 6.44 7.26; Cl3 6.23 6.41 8.80; Cl4 9.07 7.92 10.50; O5 8.05 9.77 8.19; C6 7.53 9.68 7.03; O7 7.33 8.54 6.54; H8 7.29 10.59 6.47"}, {"state": "HfCl₄", "formula": "HfCl₄", "bonded_neighbours_Å": {"Hf1": "Cl5 2.30, Cl4 2.30, Cl2 2.30, Cl3 2.30"}, "bader_charges_e": {"Hf1": 2.39, "Cl5": -0.6}}]}, "run_times": ["r²SCAN+rVV10 relaxation in our DFT code, with the learned potential PET-MAD choosing the steps, 24 runs (115 to 123 atoms): 49 to 178 s each on 16 vCPUs (AMD EPYC, AMD EPYC 9755).", "r²SCAN+rVV10 single point in our DFT code, with a search for lower electronic states, 24 runs (115 to 123 atoms): 109 to 330 s each on 16 vCPUs (AMD EPYC, AMD EPYC 9755).", "search for low forms with the learned potential PET-MAD and D3(BJ), 4 runs (115 to 123 atoms): 1,125 to 2,936 s each on 16 vCPUs (AMD EPYC, Intel Xeon).", "search for low forms with the learned potential PET-MAD and D3(BJ), 3 runs (115 to 120 atoms): 1,703 to 2,134 s each on 32 vCPUs (AMD EPYC, Intel Xeon).", "rev-vdW-DF2 single point in our DFT code, with a search for lower electronic states, 4 runs (115 to 123 atoms): 59 to 195 s each on 16 vCPUs (AMD EPYC, AMD EPYC 9755).", "RPBE single point in our DFT code, with a search for lower electronic states, 4 runs (115 to 123 atoms): 42 to 152 s each on 16 vCPUs (AMD EPYC, AMD EPYC 9755).", "HSE06-D3(BJ) single point in our DFT code, with a search for lower electronic states, 2 runs (120 to 123 atoms): 22 to 23 s each on one H100.", "ωB97M-V single point in our DFT code, with a search for lower electronic states, 2 runs (120 to 123 atoms): 77 to 85 s each on one H100.", "search for a molecule's low forms with the learned potential OrbMol-v2, 4 runs (2 to 8 atoms): 9 to 12 s each on 8 vCPUs (AMD EPYC, Intel Xeon).", "r²SCAN+rVV10 relaxation of a molecule in our DFT code, with the learned potential OrbMol-v2 choosing the steps, 4 runs (2 to 8 atoms): 13 to 26 s each on 16 vCPUs (AMD EPYC).", "r²SCAN+rVV10 single point of a molecule in our DFT code, with a search for lower electronic states, 4 runs (2 to 8 atoms): 37 to 194 s each on 8 vCPUs (AMD EPYC, Intel Xeon).", "rev-vdW-DF2 single point of a molecule in our DFT code, with a search for lower electronic states, 4 runs (2 to 8 atoms): 21 to 104 s each on 8 vCPUs (AMD EPYC, Intel Xeon).", "RPBE single point of a molecule in our DFT code, with a search for lower electronic states, 4 runs (2 to 8 atoms): 9 to 42 s each on 8 vCPUs (AMD EPYC).", "HSE06-D3(BJ) single point of a molecule in our DFT code, with a search for lower electronic states, 2 runs (2 to 5 atoms): 17 to 28 s each on 8 vCPUs (AMD EPYC).", "ωB97M-V single point of a molecule in our DFT code, with a search for lower electronic states, 2 runs (2 to 5 atoms): 60 to 72 s each on 8 vCPUs (AMD EPYC).", "HSE06-D3(BJ) single point in our DFT code, with a search for lower electronic states (115 atoms): 23 s on one H200.", "ωB97M-V single point in our DFT code, with a search for lower electronic states (115 atoms): 60 s on one H200.", "HSE06-D3(BJ) single point of a molecule in our DFT code, with a search for lower electronic states (8 atoms): 9 s on one H200.", "ωB97M-V single point of a molecule in our DFT code, with a search for lower electronic states, 2 runs (5 to 8 atoms): 16 s each on one H200.", "HSE06-D3(BJ) single point of a molecule in our DFT code, with a search for lower electronic states (5 atoms): 12 s on one H100.", "HSE06-D3(BJ) single point in our DFT code, with a search for lower electronic states (115 atoms): 547 s on 16 vCPUs (AMD EPYC).", "ωB97M-V single point in our DFT code, with a search for lower electronic states (115 atoms): 2,744 s on 16 vCPUs (AMD EPYC)."]}